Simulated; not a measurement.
{"formula": "Sr8Mg2Ga", "space_group": "C2/m", "property": "plasma frequency and Fermi velocity", "method": {"name": "r²SCAN", "program": "The DFT code and BoltzTraP2 26.3.1", "known_error": "In our tests on 28 metals, its plasma frequencies missed the measured ones by 13% in the median and were mostly too high, most of all in the magnets Fe and FeSn, at 1.7 and 2.6 times the measured."}, "notes": ["BoltzTraP2 interpolated the bands from 947 irreducible k-points. The sums over the Fermi surface are at 300 K, without spin–orbit coupling. The plasma frequency is Drude's, unscreened. All electrons are taken to have one mean free path λ, which isn't calculated. Correlations that make electrons heavier are left out.", "These are the figures of the magnetic order that is given, and can change much with that order."], "caution": "The crystal's structure or ground state is in some doubt; see the notes after the results.", "structure": {"cell": {"a": 21.188, "b": 5.987, "c": 7.976, "beta": 108.23}, "sites": [["Sr", "4i", 0.0917, 0, 0.4273], ["Sr", "4i", 0.1519, 0, 0.9637], ["Sr", "4i", 0.291, 0, 0.6972], ["Sr", "4i", 0.4774, 0, 0.2066], ["Mg", "4i", 0.319, 0, 0.2819], ["Ga", "2a", 0, 0, 0]], "relaxed_in": "r²SCAN", "starting_structure": "a calculated one from the Alexandria database"}, "values": {"plasma_frequency_eV": 1.78, "rms_fermi_velocity_1e5_m_per_s": 2.8, "resistivity_times_mean_free_path_1e-16_ohm_m2": 48.0, "lowest_plasma_frequency_eV": 1.4, "highest_plasma_frequency_eV": 1.96, "resistivity_times_mean_free_path_along_best_axis_1e-16_ohm_m2": 39.6, "resistivity_times_mean_free_path_along_worst_axis_1e-16_ohm_m2": 70.3, "spin_polarisation_of_current_percent": -72}, "ground_state": {"method": "r²SCAN", "program": "dft", "energy_above_hull_meV_per_atom": 47, "magnetic_order": "ferromagnetic"}, "notes_on_the_results": {"notes": ["The plasma frequency is 1.96 eV at 15° from the normal to the bc plane, 1.93 along b and 1.40 at 15° from c, with a root mean square of 1.78.", "The resistivity times λ is 39.6 × 10⁻¹⁶ Ω m² along b, 43.3 at 15° from the normal to the bc plane and 70.3 at 15° from c, with a harmonic mean of 48.0.", "The mean plasma frequency is 0.66 eV for the majority spin and 1.65 eV for the minority spin, which add in squares. In these sums the two spins have 0.17 and 0.50 states per eV and atom, with root-mean-square velocities of 2.07 and 3.01 × 10⁵ m/s. With one relaxation time, the current's spin polarisation is 72%, in favour of the minority spin.", "The remaining notes are on the crystal's structure and ground state.", "DFT often gives a metal weak moments that the real one lacks, so this one's may not be real."]}, "run_times": {"this_property": ["r²SCAN single point with band energies, 7 runs (11 atoms, 240 k-points, spin-polarised): from 69 s (bands at 128 k-points) to 2.1 min (bands at 947 k-points) on 16 vCPUs (AMD EPYC), summing to 11 min.", "BoltzTraP2, band interpolation and Boltzmann transport, 4 runs (11 atoms): from 3 s (15 bands, 58 irreducible k-points) to 7 s (16 bands, 947 irreducible k-points) on 4 vCPUs (AMD EPYC), summing to 17 s.", "Together these used 3.0 vCPU-hours."]}}